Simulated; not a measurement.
{"formula": "BiSbTe3", "space_group": "P2/m", "property": "vacancy", "of": {"defect": "Bi vacancy", "charge": 0}, "method": {"name": "r²SCAN+rVV10 supercell, relaxed in a fixed cell", "program": "dft", "known_error": "In 25 pure metals the vacancy's energy was 0.3 eV from the measured one on average and up to 1.1 eV off, and five vacancies other than O's in compounds with a gap were 0.2 to 1.1 eV too low; no alloy or metallic compound was checked, and of magnetic compounds only two oxides, whose O vacancies were 0.3 and 0.9 eV too high."}, "notes": ["It is in a supercell of 60 atoms that repeats every 11.6 Å.", "In the compound the chemical potential of Bi is at most its element's, and wherever it is lower, the vacancy costs less by as much.", "This functional tends to spread holes that may really be localised, with a distortion and a deep level, and no starting structure was made to localise a single one.", "Only the neutral defect was calculated, though in a crystal with a gap a charged one may cost less.", "The values leave out spin–orbit coupling.", "The remaining notes are on the crystal's structure and ground state.", "The ground state's two gaps alone don't show whether spin–orbit coupling has inverted the bands.", "Without spin–orbit coupling, the gap in r²SCAN+rVV10 of a compound of Pb, Bi or Po can be far wider than the real one, as it is in PbTe and Bi₂Te₃.", "With spin–orbit coupling a gap in r²SCAN+rVV10 is usually too narrow, unless the bands are inverted, so it needn't be nearer the real one than the gap without."], "caution": "Some of these results are doubtful; see the notes after them.", "structure": {"cell": {"a": 7.521, "b": 4.338, "c": 10.715, "beta": 103.49}, "sites": [["Bi", "2m", 0.3964, 0, 0.1946], ["Sb", "2n", 0.1015, 0.5, 0.8087], ["Te", "1a", 0, 0, 0], ["Te", "1e", 0.5, 0.5, 0], ["Te", "2m", 0.207, 0, 0.6467], ["Te", "2n", 0.2762, 0.5, 0.3593]], "relaxed_in": "r²SCAN+rVV10", "starting_structure": "an ordered model of a disordered alloy, made by putting other elements into a structure from the Materials Project or the Crystallography Open Database and relaxing it with the learned potential PET-OMat"}, "values": {"formation_energy_with_its_atom_put_in_its_element_eV": 1.48, "the_same_with_no_atom_moved_eV": 1.99, "element_as": "rhombohedral Bi (space group R-3m)", "change_of_net_moment_muB": null}, "ground_state": {"method": "r²SCAN+rVV10", "program": "dft", "energy_above_hull_meV_per_atom": 0, "magnetic_order": "none"}, "notes_on_the_results": {"notes": ["Relaxing moves the nearest atoms: 6 Te by up to 0.15 Å inwards.", "It has no moment in this cell, where both spins share an odd number of electrons equally, though a lone vacancy would have at least one unpaired. The crystal's gap in r²SCAN+rVV10 is 0.47 eV, and the vacancy leaves 3.0 holes in the valence band or near it. Electrons or holes crowd the band of so small a cell, and an estimate of that, 0.79 eV, has been taken off the energy. Even so, the vacancy's energy can lie 0.5 eV from a lone one's.", "One Sb lies 9.9 Å away, about as far as the supercell reaches, yet its bond to one Te, which is 9.3 Å from the defect, goes from 3.21 to 3.31 Å. So the distortion may be that of the defect and its copies together, and a lone one's may differ. A learned potential (PET-OMat) gave DFT its first guess, and found no other low minimum by pushing the atoms around this vacancy. Four further starting structures for DFT had a new bond between two of the vacancy's anions. Those gave no clearly lower form."]}, "run_times": {"this_property": ["The learned potential PET-OMat, relaxations of a supercell with a vacancy (59 atoms, 1 defect position): 29 s on 16 vCPUs (Intel Xeon).", "r²SCAN+rVV10 relaxation in a fixed cell, 6 runs (6 k-points): from 64 s (60 atoms, 6 steps) to 1.8 min (59 atoms, 8 steps) on 16 vCPUs (AMD EPYC), summing to 9.4 min.", "r²SCAN+rVV10 single point, 13 runs: from 11 s (10 atoms, 144 k-points) to 1.9 min (59 atoms, 6 k-points, spin-polarised) on 16 vCPUs (AMD EPYC), summing to 16 min.", "r²SCAN+rVV10 single point (10 atoms, 36 k-points): 7 s on 4 vCPUs (AMD EPYC).", "Together these used 7.0 vCPU-hours.", "Its runs, timed or not, include those on the perfect crystal, but not any shared ones behind its element's energy."]}}